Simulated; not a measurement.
{"formula": "Rb2Li14Pb3O14", "space_group": "Immm", "property": "dielectric response", "method": {"name": "r²SCAN perturbation theory, at 0 K", "program": "dft", "known_error": "In our tests of r²SCAN on salts of Pb or Bi, without spin–orbit coupling, the static permittivity was typically 17% from the measured one and up to 68% (12 crystals), and no electronic permittivity under 10 was compared with a measurement."}, "notes": ["The indices and the reflectance, at normal incidence, hold well below the gap and above the vibrations, and the polarisability is by Clausius and Mossotti's relation. A single permittivity is a mean over directions, and the single index and the reflectance follow from the mean electronic permittivity. The principal indices are listed lowest first, and the birefringence is their spread.", "Tensors have x along a and y in the plane of a and b, and a Born tensor is that of the atom at its site's listed position, with a row for each direction of the field. An element's sites are numbered in the structure's order.", "The listed frequencies are harmonic, at Γ and transverse, with each degenerate set given once. Stability away from Γ wasn't calculated.", "The remaining notes are on the crystal's structure and ground state.", "The gap in r²SCAN is typically 20 to 30% too narrow, by our tests."], "values": {"static_permittivity": 11.0, "electronic_permittivity": 3.47, "ionic_permittivity": 7.56, "refractive_index": 1.86, "principal_refractive_indices": [1.823, 1.873, 1.889], "birefringence": 0.066, "reflectance_below_the_gap": 0.091, "electronic_polarisability_Å3_per_formula_unit": 40.0, "static_permittivity_tensor": [[8.49, 0, 0], [0, 10.2, 0], [0, 0, 14.4]], "electronic_permittivity_tensor": [[3.51, 0, 0], [0, 3.32, 0], [0, 0, 3.57]], "born_charges_e": [{"site": "Rb", "mean": 1.25, "tensor": [[1.12, 0, 0], [0, 1.21, 0], [0, 0, 1.4]]}, {"site": "Li1", "mean": 1.14, "tensor": [[1.12, 0, 0], [0, 1.09, 0], [0, 0, 1.22]]}, {"site": "Li2", "mean": 1.05, "tensor": [[1.17, 0, 0], [0, 1.18, -0.07], [0, -0.14, 0.8]]}, {"site": "Li3", "mean": 0.95, "tensor": [[0.96, 0.26, 0.01], [0.33, 0.96, -0.04], [-0.13, -0.09, 0.92]]}, {"site": "Pb1", "mean": 3.55, "tensor": [[3.43, 0, 0], [0, 2.6, 0], [0, 0, 4.64]]}, {"site": "Pb2", "mean": 3.5, "tensor": [[3.33, 0, 0], [0, 3.17, 0], [0, 0, 4.0]]}, {"site": "O1", "mean": -1.97, "tensor": [[-2.38, 0, 0], [0, -1.64, 0], [0, 0, -1.89]]}, {"site": "O2", "mean": -1.96, "tensor": [[-1.5, 0, 0], [0, -1.88, 0.15], [0, 0.15, -2.5]]}, {"site": "O3", "mean": -1.95, "tensor": [[-1.65, 0, 0], [0, -2.11, 0.39], [0, 0.47, -2.1]]}, {"site": "O4", "mean": -1.88, "tensor": [[-2.41, 0, 0], [0, -1.68, 0], [0.19, 0, -1.57]]}], "infrared_active_frequencies_cm-1": [59, 68, 85, 97, 122, 146, 182, 199, 229, 237, 241, 250, 257, 276, 279, 306, 320, 327, 336, 360, 391, 406, 412, 432, 443, 463, 472, 486, 500, 506, 516, 520, 531, 542, 545, 561, 561, 571, 606, 631, 685], "permittivity_that_each_adds": [0.45, 0.75, 0.8, 0.0, 0.0, 0.0, 1.44, 0.07, 0.08, 0.04, 0.46, 0.07, 0.0, 0.19, 0.05, 0.56, 0.0, 0.06, 0.02, 0.23, 0.27, 0.11, 0.06, 0.0, 0.03, 0.36, 0.07, 0.2, 0.12, 0.03, 0.16, 0.0, 0.15, 0.47, 0.22, 0.0, 0.02, 0.02, 0.0, 0.01, 0.02], "other_optical_frequencies_cm-1": [48, 68, 95, 99, 112, 122, 134, 158, 193, 222, 223, 228, 236, 240, 250, 258, 269, 278, 293, 294, 300, 310, 320, 331, 348, 354, 357, 377, 388, 405, 417, 432, 435, 443, 447, 465, 466, 467, 499, 501, 508, 515, 516, 520, 526, 529, 551, 553, 562, 570, 582, 588, 591, 620, 667], "highest_polar_longitudinal_frequency_cm-1": 699}, "structure": {"cell": {"a": 7.27, "b": 7.958, "c": 12.837}, "sites": [["Rb", "4e", 0.2671, 0, 0], ["Li", "4g", 0, 0.3421, 0], ["Li", "8l", 0, 0.3547, 0.2688], ["Li", "16o", 0.2273, 0.344, 0.1345], ["Pb", "2c", 0.5, 0.5, 0], ["Pb", "4i", 0, 0, 0.228], ["O", "4f", 0.2048, 0.5, 0], ["O", "8l", 0, 0.187, 0.3728], ["O", "8l", 0, 0.2184, 0.1289], ["O", "8m", 0.2915, 0, 0.2497]], "relaxed_in": "r²SCAN", "starting_structure": "a calculated one from the Materials Project"}, "ground_state": {"method": "r²SCAN", "program": "dft", "energy_above_hull_meV_per_atom": 0, "magnetic_order": "none"}, "notes_on_the_results": {"notes": ["Of the 7.56 that the ions add to the mean permittivity, 1.44 comes from the vibration at 182 cm⁻¹ (kinetic energy 52% O, 34% Pb and 14% Li), 0.80 from that at 85 cm⁻¹ (81% Rb) and 0.75 from that at 68 cm⁻¹ (82% Rb and 13% Pb). The lowest vibration that adds 0.1 or more is at 59 cm⁻¹ (84% Rb and 11% Pb), and adds 0.45. The polar vibrations' mean frequency, weighted by what each adds and taken over inverse squares, is 125 cm⁻¹.", "The lowest optical vibration's kinetic energy is 93% Rb, and the highest one's 74% Li and 25% O.", "The structure's symmetry forbids piezoelectricity."]}, "run_times": {"this_property": ["r²SCAN DFPT Γ-point phonons, permittivity and Born charges with their ground state (33 atoms, 48 k-points, further k-points of its own for the field's response): 89 s on 16 vCPUs (AMD EPYC)."]}}